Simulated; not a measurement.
{"material": "TiAl(101) on LaScO₃(010) (orthorhombic perovskite structure)", "family": "metal films on oxides and halides", "design": {"metal": "TiAl(101)", "substrate": "LaScO3(010)"}, "interface": "TiAl(101) on LaScO₃(010) (orthorhombic perovskite structure)", "metal_structure": "L1₀", "model": "A clean film on a clean face, at 0 K. It is strained to a common cell with at least six of its atoms to a layer, and never to a smaller one or a multiple of that, even where the two lattices match, so it usually meets the face at many different sites. The work of adhesion is the work to part them, or twice the metal's surface energy if that is less. The contact angle follows from it by the Young–Dupré equation.", "method": "r²SCAN+rVV10 with PAW at 450 eV, in the DFT code. The learned potential PET-MAD searched for the face's reconstruction and the film's placing, and DFT relaxed the lowest that it found, with the ceramic's lower half held and the film's outer layers rigid. There is no dipole correction. The ceramic's surface energy is that of the lowest reconstruction that PET-MAD found in short searches of the face's smallest cell and of larger ones, by r²SCAN+rVV10, with its own PAW datasets and a smooth cutoff centred on 540 eV. It was relaxed on the slab's top, and the underside's share was taken off, so that the value is for a slab with it on both faces. A longer search might lower it. Each material's crystal, the ceramic's surface energy, the metal's and an insulator's band edges were calculated once beforehand, and aren't among this design's timed runs. The crystals and edges are from the DFT code, and a surface energy whose method isn't given above is from the DFT code.", "check_against_measurements": {"summary": "The work of adhesion was compared with published wetting, mostly read at second hand (Harding 1970, Ogino 1973, Li 1992, Gladkikh 2015, and others). Nearly all is of liquid drops, whose works were divided by 0.78, the median ratio of the liquids' measured tensions to the calculated surface energies. On 46 pairs, changes were 0.73 J/m² off, against 0.84 for predicting none, but changes of substrate alone were no better than predicting none, and Fe, Co and Ni on silica came out about 1 J/m² too low. So the least change is supported only for a change of metal. A single contact angle, fitted to all pairs, does better, at 0.60. Pairs that reacted in the laboratory were left out, though some are allowed here, such as Ti on MgO. The angle was not scored, and the height and the barrier are unchecked. Three pairs that were found later, on Y₂O₃ and BaTiO₃, were missed by 0.4 to 0.6 J/m², and leave those figures nearly as they are. Only 16 of the listed crystals were compared, so the rest are unchecked, as are films of Sb, Bi and compounds.", "properties": {"work of adhesion": {"bar": "missed, with an error in a change of 0.73 J/m² where at most 0.45 was allowed, and 73% of signs right where 80% were needed", "least_change_taken_as_resolved": "0.8 J/m²"}}, "failed": {"a work of adhesion's change between two substrates": "an error in a change of 0.68 J/m², against a bar of 0.45 and 0.60 for predicting no change"}}, "warnings": ["This face is polar, so half of its outermost plane was moved to the slab's other side. A real one may be compensated otherwise.", "The film is perfectly ordered, and none of its elements is let gather at a face. Its contact angle is only formal."], "caution": "Some of these results are doubtful; see the notes after them.", "work_of_adhesion_J_per_m2": null, "work_to_part_J_per_m2": null, "work_to_part_before_sides_relax_J_per_m2": null, "work_to_part_by_PET_MAD_J_per_m2": null, "given_back_as_sides_relax_J_per_m2": null, "contact_angle_degrees": null, "metal_surface_energy_J_per_m2": 2.05, "ceramic_surface_energy_mean_of_both_faces_J_per_m2": 1.75, "first_layer_above_highest_ceramic_atom_angstrom": null, "first_layer_to_nearest_ceramic_atom": null, "in_the_top_angstrom_of_a_cell_of_the_bare_face": "1 Sc and 2 O, for the reconstruction under the film", "area_angstrom2": 98.2, "film_principal_strains": [0.0562, -0.0409], "angle_as_laid_between_film_shortest_in_plane_bond_and_face_shortest_repeat_degrees": 56.8, "k_mesh": [5, 2, 1], "electron_barrier_with_HSE06_edges_eV": null, "ceramic_HSE06_gap_on_its_mesh_eV": 5.86, "barrier_range_over_the_middle_atoms_eV": null, "barrier_definition": "The bulk's HSE06 conduction edge, lined up on the electrostatic potential at the slab's middle atoms, less the slab's r²SCAN+rVV10 Fermi level. The range is the span of those atoms' line-ups. That span is between single sites of a thin, relaxed slab, and isn't the mean's error. In 173 test designs the innermost atoms alone moved the mean by at most about 0.25 eV.", "bulk_HSE06_and_r2SCAN_edges_seconds_on_16_CPUs": 309, "crystals": ["LaScO₃ is indexed in Pnma, with a = 5.776 Å, b = 8.071 Å, c = 5.665 Å, as DFT relaxed it. It started from the Crystallography Open Database's entry 1532823, which PET-MAD relaxed first.", "TiAl is indexed in P4/mmm, with a = 2.806 Å, c = 4.057 Å, as DFT relaxed it. It started from the Materials Project's entry mp-1953, which PET-MAD relaxed first."], "structure_relaxed_by_PET_MAD": {"cell_angstrom": [[5.665, 0.0, 0.0], [0.0, 17.327, 0.0], [0.0, 0.0, 36.191]], "elements": ["Sc", "Sc", "Sc", "O", "O", "O", "O", "O", "O", "La", "La", "La", "La", "La", "La", "O", "O", "O", "O", "O", "O", "O", "O", "O", "O", "O", "O", "Sc", "Sc", "Sc", "Sc", "Sc", "Sc", "O", "O", "O", "O", "O", "O", "La", "La", "La", "La", "La", "La", "O", "O", "O", "O", "O", "O", "O", "O", "O", "O", "O", "O", "Sc", "Sc", "Sc", "Sc", "Sc", "Sc", "O", "O", "O", "O", "O", "O", "La", "La", "La", "La", "La", "La", "O", "O", "O", "O", "O", "O", "O", "O", "O", "O", "O", "O", "Sc", "Sc", "Sc", "Sc", "Sc", "Sc", "O", "O", "O", "O", "O", "O", "La", "La", "La", "La", "La", "La", "O", "O", "O", "O", "O", "O", "O", "O", "O", "O", "O", "O", "Sc", "Sc", "Sc", "Ti", "Ti", "Ti", "Ti", "Ti", "Ti", "Ti", "Al", "Al", "Al", "Al", "Al", "Al", "Al", "Ti", "Ti", "Ti", "Ti", "Ti", "Ti", "Ti", "Al", "Al", "Al", "Al", "Al", "Al", "Al", "Ti", "Ti", "Ti", "Ti", "Ti", "Ti", "Ti", "Al", "Al", "Al", "Al", "Al", "Al", "Al", "Ti", "Ti", "Ti", "Ti", "Ti", "Ti", "Ti", "Al", "Al", "Al", "Al", "Al", "Al", "Al"], "positions_angstrom": [[2.74, 2.979, 5.5], [2.74, 8.755, 5.5], [2.74, 14.53, 5.5], [1.393, 1.767, 5.837], [1.393, 7.543, 5.837], [1.393, 13.319, 5.837], [1.782, 4.508, 5.894], [1.782, 10.283, 5.894], [1.782, 16.059, 5.894], [2.696, 0.258, 7.429], [2.696, 6.034, 7.429], [2.696, 11.81, 7.429], [0.179, 3.242, 7.424], [0.179, 9.017, 7.424], [0.179, 14.793, 7.424], [3.546, 2.675, 7.278], [3.546, 8.45, 7.278], [3.546, 14.226, 7.278], [4.959, 5.476, 7.501], [4.959, 11.252, 7.501], [4.959, 17.028, 7.501], [1.659, 4.567, 9.017], [1.659, 10.343, 9.017], [1.659, 16.119, 9.017], [1.191, 1.709, 8.992], [1.191, 7.485, 8.992], [1.191, 13.261, 8.992], [2.867, 2.889, 9.463], [2.867, 8.665, 9.463], [2.867, 14.441, 9.463], [5.61, 0.015, 9.402], [5.61, 5.791, 9.402], [5.61, 11.566, 9.402], [3.99, 1.208, 9.883], [3.99, 6.984, 9.883], [3.99, 12.759, 9.883], [4.49, 4.072, 9.923], [4.49, 9.847, 9.923], [4.49, 15.623, 9.923], [2.88, 5.53, 11.47], [2.88, 11.305, 11.47], [2.88, 17.081, 11.47], [5.61, 2.636, 11.471], [5.61, 8.411, 11.471], [5.61, 14.187, 11.471], [2.289, 3.058, 11.447], [2.289, 8.834, 11.447], [2.289, 14.61, 11.447], [0.55, 0.185, 11.461], [0.55, 5.961, 11.461], [0.55, 11.737, 11.461], [4.507, 4.068, 13.063], [4.507, 9.844, 13.063], [4.507, 15.619, 13.063], [3.99, 1.18, 13.063], [3.99, 6.956, 13.063], [3.99, 12.732, 13.063], [0.0, 0.0, 13.481], [0.0, 5.776, 13.481], [0.0, 11.552, 13.481], [2.832, 2.888, 13.481], [2.832, 8.664, 13.481], [2.832, 14.439, 13.481], [1.169, 1.676, 13.935], [1.182, 7.461, 13.944], [1.181, 13.226, 13.96], [1.664, 4.576, 13.918], [1.65, 10.343, 13.939], [1.652, 16.108, 13.935], [2.757, 0.233, 15.478], [2.781, 6.035, 15.462], [2.752, 11.793, 15.503], [0.048, 3.148, 15.462], [0.077, 8.914, 15.486], [0.072, 14.655, 15.512], [3.39, 2.658, 15.5], [3.404, 8.48, 15.523], [3.397, 14.227, 15.567], [5.122, 5.622, 15.51], [5.104, 11.375, 15.554], [5.099, 17.078, 15.55], [1.682, 4.625, 17.044], [1.666, 10.391, 17.118], [1.7, 16.176, 17.137], [1.11, 1.711, 17.077], [1.157, 7.512, 17.153], [1.156, 13.239, 17.184], [2.788, 2.872, 17.503], [2.856, 8.672, 17.555], [2.818, 14.41, 17.618], [-0.003, 17.321, 17.515], [0.032, 5.799, 17.481], [-0.012, 11.555, 17.54], [3.982, 1.179, 18.024], [4.064, 6.994, 18.016], [4.011, 12.738, 18.134], [4.504, 4.103, 17.87], [4.495, 9.893, 18.057], [4.516, 15.647, 18.164], [2.964, 5.432, 19.497], [2.9, 11.203, 19.618], [2.914, 16.983, 19.535], [5.589, 2.744, 19.423], [5.711, 8.384, 19.497], [5.601, 14.138, 19.733], [2.133, 3.212, 19.407], [2.243, 8.961, 19.496], [2.172, 14.744, 19.554], [0.628, 0.305, 19.601], [0.687, 6.015, 19.629], [0.563, 11.58, 19.727], [4.486, 4.241, 20.811], [4.017, 9.978, 21.891], [5.322, 15.516, 21.649], [3.889, 0.691, 21.527], [4.586, 7.283, 21.332], [4.242, 12.74, 21.419], [5.76, 17.401, 21.479], [5.645, 5.565, 21.512], [5.528, 11.295, 21.588], [7.669, 20.358, 23.811], [9.269, 17.956, 23.414], [6.16, 22.82, 24.17], [8.664, 27.682, 23.488], [10.226, 25.238, 23.083], [6.908, 30.141, 23.94], [5.341, 32.734, 23.557], [6.534, 17.848, 24.01], [8.144, 32.706, 23.75], [10.583, 20.417, 23.709], [7.366, 25.18, 23.702], [8.966, 22.83, 23.757], [5.983, 27.576, 24.02], [9.687, 30.342, 23.316], [10.731, 18.654, 26.098], [6.722, 33.466, 26.143], [9.133, 21.158, 26.051], [5.929, 26.001, 26.094], [7.5, 23.578, 26.186], [10.014, 28.573, 25.942], [8.342, 31.014, 26.057], [7.946, 18.651, 26.067], [9.545, 33.531, 25.968], [6.328, 21.044, 26.138], [8.76, 26.086, 25.949], [10.281, 23.673, 26.102], [7.221, 28.484, 26.107], [5.483, 31.067, 26.049], [6.495, 19.467, 28.383], [8.114, 34.319, 28.383], [10.541, 21.942, 28.383], [7.304, 26.893, 28.383], [8.923, 24.418, 28.383], [5.686, 29.368, 28.383], [9.732, 31.844, 28.383], [9.327, 19.467, 28.383], [10.946, 34.319, 28.383], [7.709, 21.942, 28.383], [10.136, 26.893, 28.383], [6.09, 24.417, 28.383], [8.518, 29.368, 28.383], [6.9, 31.843, 28.383], [7.804, 20.268, 30.691], [9.423, 17.793, 30.691], [6.186, 22.743, 30.691], [8.614, 27.694, 30.691], [10.232, 25.218, 30.691], [6.995, 30.169, 30.691], [11.041, 32.644, 30.691], [6.591, 17.793, 30.691], [8.209, 32.644, 30.691], [10.637, 20.268, 30.691], [7.4, 25.218, 30.691], [9.018, 22.743, 30.691], [5.781, 27.694, 30.691], [9.828, 30.169, 30.691]]}, "structure_relaxed_by_DFT": {"cell_angstrom": [[5.665, 0.0, 0.0], [0.0, 17.327, 0.0], [0.0, 0.0, 36.191]], "elements": ["Sc", "Sc", "Sc", "O", "O", "O", "O", "O", "O", "La", "La", "La", "La", "La", "La", "O", "O", "O", "O", "O", "O", "O", "O", "O", "O", "O", "O", "Sc", "Sc", "Sc", "Sc", "Sc", "Sc", "O", "O", "O", "O", "O", "O", "La", "La", "La", "La", "La", "La", "O", "O", "O", "O", "O", "O", "O", "O", "O", "O", "O", "O", "Sc", "Sc", "Sc", "Sc", "Sc", "Sc", "O", "O", "O", "O", "O", "O", "La", "La", "La", "La", "La", "La", "O", "O", "O", "O", "O", "O", "O", "O", "O", "O", "O", "O", "Sc", "Sc", "Sc", "Sc", "Sc", "Sc", "O", "O", "O", "O", "O", "O", "La", "La", "La", "La", "La", "La", "O", "O", "O", "O", "O", "O", "O", "O", "O", "O", "O", "O", "Sc", "Sc", "Sc", "Ti", "Ti", "Ti", "Ti", "Ti", "Ti", "Ti", "Al", "Al", "Al", "Al", "Al", "Al", "Al", "Ti", "Ti", "Ti", "Ti", "Ti", "Ti", "Ti", "Al", "Al", "Al", "Al", "Al", "Al", "Al", "Ti", "Ti", "Ti", "Ti", "Ti", "Ti", "Ti", "Al", "Al", "Al", "Al", "Al", "Al", "Al", "Ti", "Ti", "Ti", "Ti", "Ti", "Ti", "Ti", "Al", "Al", "Al", "Al", "Al", "Al", "Al"], "positions_angstrom": [[2.74, 2.979, 5.5], [2.74, 8.755, 5.5], [2.74, 14.53, 5.5], [1.393, 1.767, 5.837], [1.393, 7.543, 5.837], [1.393, 13.319, 5.837], [1.782, 4.508, 5.894], [1.782, 10.283, 5.894], [1.782, 16.059, 5.894], [2.696, 0.258, 7.429], [2.696, 6.034, 7.429], [2.696, 11.81, 7.429], [0.179, 3.242, 7.424], [0.179, 9.017, 7.424], [0.179, 14.793, 7.424], [3.546, 2.675, 7.278], [3.546, 8.45, 7.278], [3.546, 14.226, 7.278], [4.959, 5.476, 7.501], [4.959, 11.252, 7.501], [4.959, 17.028, 7.501], [1.659, 4.567, 9.017], [1.659, 10.343, 9.017], [1.659, 16.119, 9.017], [1.191, 1.709, 8.992], [1.191, 7.485, 8.992], [1.191, 13.261, 8.992], [2.867, 2.889, 9.463], [2.867, 8.665, 9.463], [2.867, 14.441, 9.463], [5.61, 0.015, 9.402], [5.61, 5.791, 9.402], [5.61, 11.566, 9.402], [3.99, 1.208, 9.883], [3.99, 6.984, 9.883], [3.99, 12.759, 9.883], [4.49, 4.072, 9.923], [4.49, 9.847, 9.923], [4.49, 15.623, 9.923], [2.88, 5.53, 11.47], [2.88, 11.305, 11.47], [2.88, 17.081, 11.47], [5.61, 2.636, 11.471], [5.61, 8.411, 11.471], [5.61, 14.187, 11.471], [2.289, 3.058, 11.447], [2.289, 8.834, 11.447], [2.289, 14.61, 11.447], [0.55, 0.185, 11.461], [0.55, 5.961, 11.461], [0.55, 11.737, 11.461], [4.507, 4.068, 13.063], [4.507, 9.844, 13.063], [4.507, 15.619, 13.063], [3.99, 1.18, 13.063], [3.99, 6.956, 13.063], [3.99, 12.732, 13.063], [0.0, 0.0, 13.481], [0.0, 5.776, 13.481], [0.0, 11.552, 13.481], [2.832, 2.888, 13.481], [2.832, 8.664, 13.481], [2.832, 14.439, 13.481], [1.159, 1.7, 13.906], [1.167, 7.484, 13.913], [1.165, 13.25, 13.93], [1.676, 4.597, 13.886], [1.666, 10.365, 13.907], [1.664, 16.133, 13.9], [2.761, 0.256, 15.481], [2.79, 6.032, 15.475], [2.764, 11.805, 15.495], [0.047, 3.16, 15.476], [0.067, 8.907, 15.497], [0.063, 14.676, 15.512], [3.385, 2.69, 15.493], [3.389, 8.496, 15.511], [3.385, 14.256, 15.523], [5.13, 5.651, 15.507], [5.113, 11.377, 15.524], [5.098, 17.113, 15.526], [1.669, 4.611, 17.0], [1.685, 10.402, 17.108], [1.675, 16.156, 17.069], [1.123, 1.703, 17.063], [1.159, 7.514, 17.154], [1.15, 13.233, 17.173], [2.781, 2.884, 17.526], [2.86, 8.66, 17.558], [2.808, 14.432, 17.566], [0.009, 17.324, 17.506], [0.044, 5.78, 17.505], [-0.023, 11.542, 17.514], [3.969, 1.154, 18.002], [4.051, 6.972, 17.987], [3.98, 12.716, 17.978], [4.509, 4.082, 17.863], [4.533, 9.842, 17.975], [4.521, 15.618, 18.071], [2.998, 5.463, 19.557], [2.813, 11.284, 19.483], [2.949, 16.957, 19.552], [5.572, 2.69, 19.465], [5.715, 8.385, 19.493], [5.607, 14.131, 19.659], [2.098, 3.235, 19.398], [2.257, 8.991, 19.498], [2.168, 14.726, 19.491], [0.649, 0.242, 19.564], [0.698, 6.016, 19.596], [0.494, 11.594, 19.687], [4.488, 4.207, 20.791], [4.454, 9.803, 22.419], [5.1, 15.47, 21.508], [3.953, 0.779, 21.465], [4.512, 7.182, 21.236], [3.966, 12.547, 21.198], [5.762, 17.3, 21.445], [5.671, 5.529, 21.487], [5.502, 11.404, 21.602], [7.525, 20.224, 23.79], [9.183, 17.882, 23.334], [6.038, 22.727, 24.149], [8.539, 27.638, 23.677], [10.09, 25.115, 23.028], [6.573, 30.054, 23.962], [5.055, 32.612, 23.455], [6.406, 17.702, 23.973], [7.88, 32.628, 23.694], [10.436, 20.36, 23.723], [7.279, 25.091, 23.692], [8.829, 22.723, 23.744], [5.747, 27.422, 23.905], [9.232, 30.3, 22.993], [10.592, 18.56, 26.038], [6.528, 33.346, 26.098], [8.976, 21.05, 26.017], [5.784, 25.889, 26.033], [7.334, 23.485, 26.174], [9.874, 28.458, 25.986], [8.179, 30.916, 25.99], [7.789, 18.527, 26.025], [9.344, 33.436, 25.909], [6.174, 20.954, 26.108], [8.618, 25.976, 25.943], [10.131, 23.559, 26.073], [7.074, 28.362, 26.067], [5.288, 30.989, 26.066], [6.333, 19.361, 28.33], [7.951, 34.213, 28.33], [10.379, 21.836, 28.33], [7.142, 26.787, 28.33], [8.76, 24.312, 28.33], [5.523, 29.262, 28.33], [9.57, 31.738, 28.33], [9.165, 19.361, 28.33], [10.783, 34.213, 28.33], [7.546, 21.836, 28.33], [9.974, 26.787, 28.33], [5.928, 24.312, 28.33], [8.356, 29.262, 28.33], [6.737, 31.738, 28.33], [7.642, 20.162, 30.638], [9.26, 17.687, 30.638], [6.024, 22.638, 30.638], [8.451, 27.588, 30.638], [10.07, 25.113, 30.638], [6.833, 30.064, 30.638], [10.879, 32.539, 30.638], [6.428, 17.687, 30.638], [8.047, 32.539, 30.638], [10.474, 20.162, 30.638], [7.237, 25.113, 30.638], [8.856, 22.638, 30.638], [5.619, 27.588, 30.638], [9.665, 30.063, 30.638]]}, "notes_on_the_results": {"warnings": ["The ceramic's top, from which the height is taken, is at its highest O, and 0.96 Å above the bare face's. Of the atoms in its outer 1 Å, 4 of 6 O have risen by 0.12 to 1.36 Å, 1 of 3 Sc has risen by 0.15 Å and 1 of 6 O has sunk by 0.27 Å. The rest have kept their heights within 0.1 Å.", "The film wasn't laid on the reconstruction whose surface energy is given, but on a costlier one. On the lower one its height, its structure and any barrier could differ a good deal."], "why_null": "Values of work_of_adhesion_J_per_m2, work_to_part_J_per_m2, work_to_part_before_sides_relax_J_per_m2, work_to_part_by_PET_MAD_J_per_m2, given_back_as_sides_relax_J_per_m2, contact_angle_degrees, electron_barrier_with_HSE06_edges_eV, barrier_range_over_the_middle_atoms_eV, first_layer_above_highest_ceramic_atom_angstrom and first_layer_to_nearest_ceramic_atom that aren't known to be sound are left out."}, "run_times": ["search of a film's placings with PET-MAD (176 atoms): 192 s on 16 vCPUs (AMD EPYC).", "r²SCAN+rVV10 relaxation of a slab, 5 runs (56 to 176 atoms): 63 to 3,406 s each on 16 vCPUs (AMD EPYC, Intel Xeon).", "r²SCAN+rVV10 levels of a slab (176 atoms): 326 s on 16 vCPUs (AMD EPYC)."]}